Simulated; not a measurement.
{"formula": "V2CrCo", "space_group": "P4/mmm", "property": "relaxed structure and formation energy", "method": {"name": "r²SCAN", "program": "dft", "known_error": "On magnetic metals in our tests, it missed measured formation enthalpies by 0.08 eV per atom and volumes by 2% on average. Its competing phases and elements may have used any of our builds. Put on one zero, their energies agreed within 0.13 meV per atom in nine of ten, but about one magnetic run in fifty ended in another state."}, "notes": ["A learned potential took the relaxation's first steps, and DFT finished it. No distortion of lower symmetry was looked for, except any that an order of spins or orbitals brings, so the crystal may be unstable against one.", "The hull is built from a list of measured and predicted phases of these elements, in the same method. Most of those were relaxed by a learned potential and then loosely by DFT, which in a few left the potential's cell as it was.", "In our tests the cohesive energies of 22 transition metals missed by 0.4 eV per atom on average, and a compound carries its elements' errors in proportion.", "The states at the Fermi level are averaged over about 0.1 eV.", "The formation energy is relative to bcc V, antiferromagnetic bcc Cr and ferromagnetic fcc Co (lower in r²SCAN than its usual form).", "r²SCAN puts the magnetic metals Cr, Fe and Co too low in energy beside many of their compounds, so one that has been made can seem unstable, most of all where that element is among its competing phases. In our tests, the formation energies of CoSb, Co₂P, Zr₂Co, HfCo₂, FeGe, FeSi and Cr₃Si lay about 0.1 to 0.2 eV per atom above measured ones, but those of Pt's alloys with Cr or Fe (CrPt₃, FePt, FePt₃ and Fe₃Pt) lay about as far below.", "r²SCAN can give a metal moments that are too large, or that the real one lacks, and can choose the wrong order."], "structure": {"cell": {"a": 4.084, "c": 2.914}, "sites": [["V", "2e", 0, 0.5, 0.5], ["Cr", "1a", 0, 0, 0], ["Co", "1c", 0.5, 0.5, 0]], "relaxed_in": "r²SCAN", "before_relaxation": {"source": "a calculated one from the Alexandria database", "space_group": "P4/mmm", "cell": {"a": 4.082, "c": 2.917}, "sites": [["V", "2e", 0, 0.5, 0.5], ["Cr", "1a", 0, 0, 0], ["Co", "1c", 0.5, 0.5, 0]]}}, "values": {"formation_energy_eV_per_atom": -0.077, "energy_above_hull_meV_per_atom": 42, "cohesive_energy_eV_per_atom": 4.47, "band_gap_eV": 0.0, "states_at_fermi_level_per_eV_per_atom": 0.77, "unenhanced_sommerfeld_coefficient_mJ_per_K2_per_mol_of_atoms": 1.82, "density_g_per_cm3": 7.27, "volume_Å3_per_atom": 12.15, "magnetic_order": "ferrimagnetic", "kind_of_order_is_decided_in_this_method": true, "net_moment_μB_per_formula_unit": 1.2, "dimensions_of_bonding": 3, "is_polar": false, "nearest_neighbours_Å": {"V–Co": 2.51, "V–Cr": 2.51}, "neighbours": {"V": "4 Cr at 2.51 Å, 4 Co at 2.51 Å and 6 V (4 at 2.89 and 2 at 2.91 Å)", "Cr": "8 V at 2.51 Å, 4 Co at 2.89 Å and 2 Cr at 2.91 Å", "Co": "8 V at 2.51 Å, 4 Cr at 2.89 Å and 2 Co at 2.91 Å"}, "lowest_mixture_of_other_formulas": [{"formula": "V3Co", "space_group": "Pm-3n", "share_of_atoms": 0.5, "formation_energy_eV_per_atom": -0.16, "structure_is_from": "the Materials Project"}, {"formula": "VCo", "space_group": "Pm-3m", "share_of_atoms": 0.25, "formation_energy_eV_per_atom": -0.155, "structure_is_from": "the Materials Project"}, {"formula": "Cr", "share_of_atoms": 0.25}], "energy_above_that_mixture_meV_per_atom": 42}, "notes_on_the_results": {"notes": ["Another structure of this formula, one built by analogy with a form of V₂CrFe, in space group Fm-3m, lies 32 meV per atom above the crystal."]}, "run_times": {"relaxation_and_ground_state": ["The learned potential PET-OMat, first guess at the structure, which DFT may not use (4 atoms): 9 s on 4 vCPUs (Intel Xeon).", "r²SCAN single point, 2 runs (4 atoms, spin-polarised): 45 s (784 k-points, light settings) and 56 s (180 k-points) on 4 vCPUs (Intel Xeon).", "r²SCAN relaxation, 2 runs (4 atoms, spin-polarised): 21 s (784 k-points, 7 steps) and 26 s (648 k-points, 6 steps) on 4 vCPUs (Intel Xeon).", "r²SCAN relaxation, 2 runs (4 atoms, 4,096 k-points, spin-polarised, 5 steps): 23 to 27 s each on 16 vCPUs (Intel Xeon).", "r²SCAN single point, 19 runs (light settings): from 8 s (4 atoms, 882 k-points) to 32 s (8 atoms, 448 k-points, spin-polarised) on 4 vCPUs (Intel Xeon), summing to 5.0 min.", "r²SCAN single point (8 atoms, 8×8×8 k-mesh, spin-polarised, light settings): 13 s on 16 vCPUs (Intel Xeon).", "r²SCAN single point with band energies (4 atoms, 4,096 k-points, bands at 397 k-points, spin-polarised): 18 s on 16 vCPUs (Intel Xeon).", "Together these used 52 vCPU-minutes."]}}